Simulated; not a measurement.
{"formula": "Ba2UO4", "space_group": "Pbam", "property": "electric field gradients and quadrupole couplings", "method": {"name": "r²SCAN+U (U = 1 eV on uranium)", "program": "dft", "known_error": "In our tests on 74 crystals, none a known magnet or with a U, 83 quadrupole couplings lay typically 10% from the measured ones, but small ones can be far off, and in four salts with nearly degenerate d orbitals Fe's Mössbauer splittings were mostly 1.6 to 3 times too large."}, "notes": ["The gradients are for atoms at rest. Vzz is the tensor's principal value of largest size. A coupling is the size of eQVzz/h, for the isotope's tabulated quadrupole moment Q (Stone, IAEA, INDC(NDS)-0833, 2021). A site's number counts its element's sites in the structure's order.", "Spin–orbit coupling is left out, which can move the gradients at and beside U. In our tests it moved some heavy elements' by next to nothing, and Bi's in Bi₂Se₃ by over half.", "The gradients are those of the magnetic state, whose order, uneven filling of the orbitals or slight distortion can give a site a gradient or an asymmetry that the structure's symmetry forbids. Where it makes a site's atoms differ, the largest is given. An NQR line leaves out the hyperfine field of that order, which would split it.", "The remaining notes are on the crystal's structure and ground state.", "The ground state's moments on uranium are the spins alone, without the orbital moments that spin–orbit coupling brings. The real moments on uranium, and their order, may be quite different, or they may vanish.", "In our tests on UO₂, CeO₂ and CeF₃, the gap in r²SCAN+U was about 1 to 3 eV too narrow (against the measured gaps in Chen and Kaltsoyannis, J. Phys. Chem. C 126, 11426, 2022; Lukens et al., Chemical Science, 2023; and Itoh et al., Journal of Luminescence, 2009).", "With spin–orbit coupling a gap in r²SCAN+U is usually too narrow, so it needn't be nearer the real one than the gap without.", "r²SCAN+U can choose the wrong magnetic order, or give one to a crystal that really has none."], "caution": "The crystal's structure or ground state is in some doubt; see the notes after the results.", "structure": {"cell": {"a": 6.465, "b": 10.878, "c": 3.713}, "sites": [["Ba", "4g", 0.0598, 0.3228, 0], ["U", "2b", 0, 0, 0.5], ["O", "4g", 0.2122, 0.0465, 0], ["O", "4h", 0.1358, 0.817, 0.5]], "relaxed_in": "r²SCAN+U (U = 1 eV on uranium)", "starting_structure": "a calculated one, made by putting other elements into a structure from the Materials Project or the Crystallography Open Database and relaxing it with the learned potential PET-OMat"}, "values": {"sites": {"Ba": {"Vzz_1e21_V_per_m2": -12.2, "asymmetry": 0.12, "isotope": "137Ba", "quadrupole_coupling_size_MHz": 69.4, "highest_NQR_line_MHz": 34.8}, "U": {"Vzz_1e21_V_per_m2": null}, "O1": {"Vzz_1e21_V_per_m2": -1.2, "asymmetry": 0.14, "Vzz_axis": "at 56° to its shortest bond (to U)", "isotope": "17O", "quadrupole_coupling_size_MHz": 0.743, "highest_NQR_line_MHz": 0.222}, "O2": {"Vzz_1e21_V_per_m2": 1.02, "asymmetry": 0.58, "Vzz_axis": "at 89° to its shortest bond (to U)", "isotope": "17O", "quadrupole_coupling_size_MHz": 0.629, "highest_NQR_line_MHz": 0.178}}}, "ground_state": {"method": "r²SCAN+U", "program": "dft", "energy_above_hull_meV_per_atom": 0, "magnetic_order": "antiferromagnetic", "kind_of_order_is_decided_in_this_method": false}, "notes_on_the_results": {"notes": ["In 10²¹ V/m², Vzz comes out as +37.3 (asymmetry 0.00) at U. That isn't given as a value, since the f shell may be partly filled, and this calculation can't be relied on for which of its orbitals are filled.", "By Löwdin's projections, O1's p orbital along the axis of Vzz holds 1.64 electrons, and the two across it 1.63 each on average; O2's p orbital along the axis of Vzz holds 1.63 electrons, and the two across it 1.63 each on average. These counts move charge from anions to cations, so they compare only between sites with like neighbours, and to about 0.03 electron. In our tests an imbalance of under 0.2 electron followed the gradient poorly.", "The remaining notes are on the crystal's structure and ground state.", "The magnetic order is undecided, since the lowest states are too close to rank with confidence.", "The gap depends on the order: in r²SCAN+U and on the same k-points, another state, with a net moment of 2.0 μB per formula unit, has a gap that is 0.07 eV narrower.", "The electrons with a U may settle in several states, and this is the lowest that a search found in this cell."]}, "run_times": {"this_property": ["r²SCAN+U single point with electric field gradients (28 atoms, 84 k-points, spin-polarised): 96 s on 16 vCPUs (Intel Xeon).", "r²SCAN+U single point (28 atoms, 84 k-points, spin-polarised): 1.8 min on 16 vCPUs (Intel Xeon).", "Together these used 54 vCPU-minutes."]}}